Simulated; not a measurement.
{"material": "Cu(001) on B-ended MgB₂(10−14) (aluminium diboride structure)", "family": "metal films on borides", "design": {"metal": "Cu(001)", "substrate": "MgB2(10-14):B"}, "interface": "Cu(001) on B-ended MgB₂(10−14) (aluminium diboride structure)", "metal_structure": "fcc", "model": "A clean film on a clean face, at 0 K. It is strained to a common cell with at least six of its atoms to a layer, and never to a smaller one or a multiple of that, even where the two lattices match, so it usually meets the face at many different sites. The work of adhesion is the work to part them, or twice the metal's surface energy if that is less. The contact angle follows from it by the Young–Dupré equation.", "method": "r²SCAN+rVV10 with PAW at 450 eV, in the DFT code. The learned potential PET-MAD searched for the face's reconstruction and the film's placing, and DFT relaxed the lowest that it found, with the ceramic's lower half held and the film's outer layers rigid. There is no dipole correction. Each material's crystal and surface energy, and an insulator's band edges, were calculated once beforehand, and aren't among this design's timed runs.", "check_against_measurements": {"summary": "The work of adhesion was compared with published wetting, mostly read at second hand (Samsonov 1973, Passerone 2006 and 2007, and others). Nearly all is of liquid drops, whose works were divided by 0.78, the median ratio of the liquids' measured tensions to the calculated surface energies. On 18 pairs, changes were 1.21 J/m² off, against 1.36 for predicting none. All 18 were calculated to wet fully, though 13 were measured at over 90°, perhaps on oxidised faces. Each value is then twice the metal's surface energy, whatever the substrate. With one disputed pair, Cu on TiB₂, the method is no better than predicting no change. The height is unchecked. Those pairs are all on TiB₂, ZrB₂ and HfB₂, so the other borides are unchecked, as are films of Sb, Bi and compounds.", "properties": {"work of adhesion": {"bar": "missed, with an error in a change of 1.21 J/m² where at most 0.45 was allowed, and 55% of signs right where 80% were needed", "least_change_taken_as_resolved": "1.3 J/m²"}}}, "warnings": ["This face's ending names its highest atoms, or an ionic crystal's highest cation, which needn't make up its whole outer plane."], "work_of_adhesion_J_per_m2": 2.54, "work_to_part_J_per_m2": 2.54, "work_to_part_before_sides_relax_J_per_m2": 3.58, "work_to_part_by_PET_MAD_J_per_m2": 2.12, "given_back_as_sides_relax_J_per_m2": {"film": 0.39, "ceramic": 0.65}, "contact_angle_degrees": 75, "metal_surface_energy_J_per_m2": 2.02, "ceramic_surface_energy_mean_of_both_faces_J_per_m2": 2.19, "first_layer_above_highest_ceramic_atom_angstrom": 0.59, "first_layer_to_nearest_ceramic_atom": {"Cu–B": {"least_angstrom": 2.0, "mean_angstrom": 2.94, "film_atoms": 22, "film_atoms_near_the_least": 11, "near_means_within_angstrom": 0.35}, "Cu–Mg": {"least_angstrom": 2.43, "mean_angstrom": 2.95, "film_atoms": 22, "film_atoms_near_the_least": 12, "near_means_within_angstrom": 0.35}}, "in_the_top_angstrom_of_a_cell_of_the_bare_face": "2 B", "area_angstrom2": 137.3, "film_principal_strains": [0.0315, -0.0458], "angle_as_laid_between_film_shortest_in_plane_bond_and_face_shortest_repeat_degrees": 12.1, "k_mesh": [2, 2, 1], "crystals": ["MgB₂ is indexed in P6/mmm, with a = 3.067 Å, c = 3.504 Å, as DFT relaxed it. It started from the Crystallography Open Database's entry 1000026, which PET-MAD relaxed first."], "structure_relaxed_by_PET_MAD": {"cell_angstrom": [[11.286, 2.69, 0.0], [-5.899, 10.759, 0.0], [0.0, 0.0, 25.742]], "elements": ["B", "B", "B", "B", "B", "B", "B", "B", "Mg", "Mg", "Mg", "Mg", "B", "B", "B", "B", "B", "B", "B", "B", "Mg", "Mg", "Mg", "Mg", "B", "B", "B", "B", "B", "B", "B", "B", "Mg", "Mg", "Mg", "Mg", "B", "B", "B", "B", "B", "B", "B", "B", "Mg", "Mg", "Mg", "Mg", "B", "B", "B", "B", "B", "B", "B", "B", "Mg", "Mg", "Mg", "Mg", "B", "B", "B", "B", "B", "B", "B", "B", "Mg", "Mg", "Mg", "Mg", "B", "B", "B", "B", "B", "B", "B", "B", "Mg", "Mg", "Mg", "Mg", "B", "B", "B", "B", "B", "B", "B", "B", "Mg", "Mg", "Mg", "Mg", "B", "B", "B", "B", "B", "B", "B", "B", "Mg", "Mg", "Mg", "Mg", "B", "B", "B", "B", "B", "B", "B", "B", "Mg", "Mg", "Mg", "Mg", "Cu", "Cu", "Cu", "Cu", "Cu", "Cu", "Cu", "Cu", "Cu", "Cu", "Cu", "Cu", "Cu", "Cu", "Cu", "Cu", "Cu", "Cu", "Cu", "Cu", "Cu", "Cu", "Cu", "Cu", "Cu", "Cu", "Cu", "Cu", "Cu", "Cu", "Cu", "Cu", "Cu", "Cu", "Cu", "Cu", "Cu", "Cu", "Cu", "Cu", "Cu", "Cu", "Cu", "Cu", "Cu", "Cu", "Cu", "Cu", "Cu", "Cu", "Cu", "Cu", "Cu", "Cu", "Cu", "Cu", "Cu", "Cu", "Cu", "Cu", "Cu", "Cu", "Cu", "Cu", "Cu", "Cu", "Cu", "Cu", "Cu", "Cu", "Cu", "Cu", "Cu", "Cu", "Cu", "Cu", "Cu", "Cu", "Cu", "Cu", "Cu", "Cu", "Cu", "Cu", "Cu", "Cu", "Cu", "Cu"], "positions_angstrom": [[-2.083, 8.613, 13.092], [-0.443, 6.058, 13.171], [-0.522, 1.984, 14.128], [-3.722, 11.391, 13.255], [-1.686, 7.148, 13.878], [0.521, 4.641, 13.146], [0.375, 0.521, 13.666], [-3.292, 9.724, 13.83], [1.359, 7.71, 12.756], [2.943, 4.984, 12.774], [4.2, 2.346, 12.676], [-0.26, 10.42, 12.76], [-1.465, 4.439, 12.974], [-0.482, 1.481, 12.47], [-4.696, 9.86, 12.798], [-3.115, 7.104, 12.811], [-1.927, 5.976, 12.302], [-0.397, 3.211, 12.474], [0.959, 0.608, 12.036], [-3.517, 8.691, 12.258], [4.408, 7.636, 12.226], [5.873, 4.916, 12.081], [7.284, 2.24, 12.138], [2.835, 10.347, 12.256], [-0.528, 6.734, 11.539], [1.03, 3.957, 11.685], [2.446, 1.347, 11.612], [-2.019, 9.415, 11.528], [0.903, 5.719, 11.516], [2.457, 3.081, 11.354], [-2.01, 11.142, 11.323], [-0.568, 8.451, 11.377], [5.902, 10.251, 11.304], [7.393, 7.552, 11.341], [8.854, 4.81, 11.274], [4.39, 12.942, 11.185], [2.465, 6.579, 11.016], [3.929, 3.895, 10.892], [-0.516, 11.961, 10.918], [0.958, 9.289, 10.985], [2.462, 8.336, 10.746], [3.944, 5.665, 10.709], [5.42, 2.964, 10.675], [0.986, 11.029, 10.724], [-0.965, 4.706, 10.289], [0.501, 2.056, 10.269], [-3.935, 10.102, 10.256], [-2.458, 7.401, 10.266], [3.95, 9.163, 10.289], [5.431, 6.483, 10.247], [6.908, 3.772, 10.212], [2.466, 11.843, 10.235], [5.442, 8.234, 9.993], [6.918, 5.547, 9.964], [8.365, 2.834, 9.902], [3.956, 10.908, 9.986], [0.513, 7.278, 9.575], [1.988, 4.588, 9.575], [3.462, 1.898, 9.575], [-0.962, 9.968, 9.575], [6.893, 9.027, 9.298], [8.368, 6.337, 9.298], [9.843, 3.648, 9.298], [5.418, 11.717, 9.298], [-2.918, 5.397, 9.02], [-1.443, 2.707, 9.02], [0.032, 0.017, 9.02], [-4.392, 8.086, 9.02], [3.462, 7.146, 8.743], [4.937, 4.456, 8.743], [6.412, 1.767, 8.743], [1.988, 9.836, 8.743], [-1.448, 6.203, 8.366], [0.026, 3.514, 8.366], [1.501, 0.824, 8.366], [-2.923, 8.893, 8.366], [0.045, 5.272, 8.075], [1.52, 2.583, 8.075], [-2.905, 10.652, 8.075], [-1.43, 7.962, 8.075], [4.947, 9.71, 7.988], [6.422, 7.02, 7.988], [7.897, 4.331, 7.988], [3.472, 12.4, 7.988], [1.56, 6.103, 7.597], [3.034, 3.414, 7.597], [-1.39, 11.483, 7.597], [0.085, 8.793, 7.597], [1.573, 7.859, 7.342], [3.048, 5.169, 7.342], [4.522, 2.479, 7.342], [0.098, 10.548, 7.342], [-1.953, 4.181, 7.135], [-0.478, 1.492, 7.135], [-4.902, 9.561, 7.135], [-3.428, 6.871, 7.135], [3.11, 8.704, 6.784], [4.585, 6.014, 6.784], [6.06, 3.324, 6.784], [1.636, 11.393, 6.784], [4.538, 7.734, 6.537], [6.013, 5.045, 6.537], [7.488, 2.355, 6.537], [3.063, 10.424, 6.537], [-0.31, 6.828, 6.256], [1.165, 4.138, 6.256], [2.64, 1.449, 6.256], [-1.785, 9.518, 6.256], [6.032, 8.582, 5.812], [7.506, 5.893, 5.812], [8.981, 3.203, 5.812], [4.557, 11.272, 5.812], [5.557, 10.074, 5.639], [7.032, 7.384, 5.639], [8.507, 4.694, 5.639], [4.082, 12.763, 5.639], [2.687, 6.721, 5.5], [4.162, 4.032, 5.5], [-0.263, 12.101, 5.5], [1.212, 9.411, 5.5], [6.755, 15.241, 14.958], [8.631, 16.75, 14.963], [7.05, 18.771, 14.895], [5.452, 20.65, 14.934], [3.822, 22.548, 14.973], [3.082, 24.877, 14.695], [12.559, 17.293, 14.307], [10.341, 18.289, 14.628], [9.042, 20.419, 14.707], [7.498, 22.369, 14.825], [5.776, 24.058, 15.098], [10.952, 15.583, 14.69], [14.208, 19.04, 14.409], [11.95, 19.903, 14.185], [11.025, 22.09, 14.59], [9.415, 23.914, 14.706], [7.571, 25.55, 14.612], [5.085, 17.323, 14.911], [2.481, 18.799, 14.296], [12.94, 23.687, 14.847], [11.281, 25.577, 14.731], [14.839, 16.551, 13.815], [6.256, 13.682, 16.723], [8.392, 15.255, 16.781], [6.777, 17.07, 16.674], [5.233, 18.967, 16.727], [3.503, 20.67, 16.58], [1.975, 22.689, 16.599], [12.063, 15.08, 16.736], [10.482, 16.912, 16.681], [8.824, 18.691, 16.626], [7.298, 20.572, 16.608], [5.632, 22.309, 16.707], [4.083, 24.222, 16.772], [13.928, 16.693, 16.412], [12.46, 18.583, 16.48], [10.782, 20.264, 16.524], [9.313, 22.158, 16.576], [7.721, 23.988, 16.656], [15.908, 18.17, 16.442], [14.45, 20.178, 16.603], [12.706, 21.848, 16.567], [11.206, 23.81, 16.571], [9.598, 25.652, 16.54], [6.558, 15.417, 18.462], [8.587, 17.007, 18.462], [7.002, 18.84, 18.462], [5.416, 20.674, 18.462], [3.83, 22.508, 18.462], [2.245, 24.342, 18.462], [12.201, 16.762, 18.462], [10.616, 18.596, 18.462], [9.03, 20.43, 18.462], [7.445, 22.264, 18.462], [5.859, 24.098, 18.462], [10.173, 15.173, 18.462], [14.23, 18.351, 18.462], [12.644, 20.185, 18.462], [11.059, 22.019, 18.462], [9.473, 23.853, 18.462], [7.888, 25.687, 18.462], [4.973, 17.251, 18.462], [3.387, 19.085, 18.462], [13.087, 23.609, 18.462], [11.502, 25.442, 18.462], [15.816, 16.518, 18.462], [6.337, 13.706, 20.242], [8.366, 15.295, 20.242], [6.78, 17.129, 20.242], [5.194, 18.963, 20.242], [3.609, 20.796, 20.242], [2.023, 22.63, 20.242], [11.98, 15.05, 20.242], [10.394, 16.884, 20.242], [8.809, 18.718, 20.242], [7.223, 20.552, 20.242], [5.638, 22.386, 20.242], [4.052, 24.22, 20.242], [14.008, 16.64, 20.242], [12.423, 18.474, 20.242], [10.837, 20.308, 20.242], [9.252, 22.141, 20.242], [7.666, 23.975, 20.242], [16.037, 18.229, 20.242], [14.452, 20.063, 20.242], [12.866, 21.897, 20.242], [11.28, 23.731, 20.242], [9.695, 25.565, 20.242]]}, "structure_relaxed_by_DFT": {"cell_angstrom": [[11.286, 2.69, 0.0], [-5.899, 10.759, 0.0], [0.0, 0.0, 25.742]], "elements": ["B", "B", "B", "B", "B", "B", "B", "B", "Mg", "Mg", "Mg", "Mg", "B", "B", "B", "B", "B", "B", "B", "B", "Mg", "Mg", "Mg", "Mg", "B", "B", "B", "B", "B", "B", "B", "B", "Mg", "Mg", "Mg", "Mg", "B", "B", "B", "B", "B", "B", "B", "B", "Mg", "Mg", "Mg", "Mg", "B", "B", "B", "B", "B", "B", "B", "B", "Mg", "Mg", "Mg", "Mg", "B", "B", "B", "B", "B", "B", "B", "B", "Mg", "Mg", "Mg", "Mg", "B", "B", "B", "B", "B", "B", "B", "B", "Mg", "Mg", "Mg", "Mg", "B", "B", "B", "B", "B", "B", "B", "B", "Mg", "Mg", "Mg", "Mg", "B", "B", "B", "B", "B", "B", "B", "B", "Mg", "Mg", "Mg", "Mg", "B", "B", "B", "B", "B", "B", "B", "B", "Mg", "Mg", "Mg", "Mg", "Cu", "Cu", "Cu", "Cu", "Cu", "Cu", "Cu", "Cu", "Cu", "Cu", "Cu", "Cu", "Cu", "Cu", "Cu", "Cu", "Cu", "Cu", "Cu", "Cu", "Cu", "Cu", "Cu", "Cu", "Cu", "Cu", "Cu", "Cu", "Cu", "Cu", "Cu", "Cu", "Cu", "Cu", "Cu", "Cu", "Cu", "Cu", "Cu", "Cu", "Cu", "Cu", "Cu", "Cu", "Cu", "Cu", "Cu", "Cu", "Cu", "Cu", "Cu", "Cu", "Cu", "Cu", "Cu", "Cu", "Cu", "Cu", "Cu", "Cu", "Cu", "Cu", "Cu", "Cu", "Cu", "Cu", "Cu", "Cu", "Cu", "Cu", "Cu", "Cu", "Cu", "Cu", "Cu", "Cu", "Cu", "Cu", "Cu", "Cu", "Cu", "Cu", "Cu", "Cu", "Cu", "Cu", "Cu", "Cu"], "positions_angstrom": [[-2.152, 8.591, 13.123], [-0.501, 6.034, 13.194], [-0.541, 2.023, 14.089], [-3.794, 11.352, 13.282], [-1.745, 7.125, 13.88], [0.457, 4.636, 13.126], [0.318, 0.537, 13.677], [-3.351, 9.696, 13.813], [1.351, 7.695, 12.772], [2.927, 4.991, 12.781], [4.195, 2.348, 12.687], [-0.265, 10.41, 12.758], [-1.532, 4.418, 12.897], [-0.528, 1.471, 12.466], [-4.756, 9.845, 12.786], [-3.143, 7.086, 12.792], [-1.968, 5.961, 12.274], [-0.444, 3.196, 12.477], [0.926, 0.609, 12.05], [-3.553, 8.671, 12.247], [4.386, 7.621, 12.183], [5.855, 4.914, 12.08], [7.273, 2.242, 12.122], [2.82, 10.33, 12.207], [-0.53, 6.736, 11.559], [1.013, 3.947, 11.696], [2.42, 1.342, 11.64], [-2.025, 9.405, 11.558], [0.898, 5.718, 11.485], [2.442, 3.078, 11.364], [-2.03, 11.136, 11.336], [-0.567, 8.445, 11.361], [5.886, 10.236, 11.278], [7.382, 7.541, 11.315], [8.849, 4.81, 11.247], [4.378, 12.93, 11.201], [2.454, 6.576, 11.016], [3.922, 3.897, 10.902], [-0.524, 11.961, 10.933], [0.952, 9.284, 10.989], [2.45, 8.331, 10.744], [3.94, 5.656, 10.713], [5.411, 2.962, 10.68], [0.978, 11.032, 10.733], [-0.984, 4.7, 10.289], [0.485, 2.046, 10.268], [-3.946, 10.089, 10.272], [-2.468, 7.401, 10.27], [3.933, 9.155, 10.265], [5.419, 6.475, 10.229], [6.897, 3.77, 10.206], [2.454, 11.843, 10.228], [5.438, 8.227, 9.969], [6.914, 5.54, 9.946], [8.36, 2.834, 9.892], [3.953, 10.91, 9.963], [0.513, 7.278, 9.575], [1.988, 4.588, 9.575], [3.462, 1.898, 9.575], [-0.962, 9.968, 9.575], [6.893, 9.027, 9.298], [8.368, 6.337, 9.298], [9.843, 3.648, 9.298], [5.418, 11.717, 9.298], [-2.918, 5.397, 9.02], [-1.443, 2.707, 9.02], [0.032, 0.017, 9.02], [-4.392, 8.086, 9.02], [3.462, 7.146, 8.743], [4.937, 4.456, 8.743], [6.412, 1.767, 8.743], [1.988, 9.836, 8.743], [-1.448, 6.203, 8.366], [0.026, 3.514, 8.366], [1.501, 0.824, 8.366], [-2.923, 8.893, 8.366], [0.045, 5.272, 8.075], [1.52, 2.583, 8.075], [-2.905, 10.652, 8.075], [-1.43, 7.962, 8.075], [4.947, 9.71, 7.988], [6.422, 7.02, 7.988], [7.897, 4.331, 7.988], [3.472, 12.4, 7.988], [1.56, 6.103, 7.597], [3.034, 3.414, 7.597], [-1.39, 11.483, 7.597], [0.085, 8.793, 7.597], [1.573, 7.859, 7.342], [3.048, 5.169, 7.342], [4.522, 2.479, 7.342], [0.098, 10.548, 7.342], [-1.953, 4.181, 7.135], [-0.478, 1.492, 7.135], [-4.902, 9.561, 7.135], [-3.428, 6.871, 7.135], [3.11, 8.704, 6.784], [4.585, 6.014, 6.784], [6.06, 3.324, 6.784], [1.636, 11.393, 6.784], [4.538, 7.734, 6.537], [6.013, 5.045, 6.537], [7.488, 2.355, 6.537], [3.063, 10.424, 6.537], [-0.31, 6.828, 6.256], [1.165, 4.138, 6.256], [2.64, 1.449, 6.256], [-1.785, 9.518, 6.256], [6.032, 8.582, 5.812], [7.506, 5.893, 5.812], [8.981, 3.203, 5.812], [4.557, 11.272, 5.812], [5.557, 10.074, 5.639], [7.032, 7.384, 5.639], [8.507, 4.694, 5.639], [4.082, 12.763, 5.639], [2.687, 6.721, 5.5], [4.162, 4.032, 5.5], [-0.263, 12.101, 5.5], [1.212, 9.411, 5.5], [6.71, 15.263, 14.944], [8.602, 16.769, 14.964], [7.004, 18.781, 14.876], [5.416, 20.638, 14.921], [3.808, 22.545, 14.967], [3.037, 24.862, 14.678], [12.518, 17.244, 14.357], [10.329, 18.299, 14.655], [8.992, 20.414, 14.708], [7.434, 22.336, 14.859], [5.756, 24.058, 15.095], [10.891, 15.557, 14.72], [14.164, 19.014, 14.441], [11.934, 19.917, 14.232], [10.951, 22.071, 14.608], [9.332, 23.876, 14.7], [7.552, 25.561, 14.638], [5.016, 17.349, 14.904], [2.503, 18.794, 14.335], [12.844, 23.688, 14.8], [11.114, 25.57, 14.667], [14.82, 16.563, 13.885], [6.216, 13.673, 16.696], [8.341, 15.246, 16.751], [6.737, 17.08, 16.653], [5.181, 18.971, 16.714], [3.442, 20.658, 16.538], [1.931, 22.689, 16.556], [12.021, 15.081, 16.73], [10.433, 16.907, 16.679], [8.776, 18.69, 16.616], [7.244, 20.56, 16.61], [5.579, 22.305, 16.691], [4.042, 24.223, 16.748], [13.894, 16.689, 16.437], [12.403, 18.566, 16.492], [10.739, 20.262, 16.522], [9.268, 22.153, 16.583], [7.67, 23.977, 16.655], [15.874, 18.17, 16.426], [14.399, 20.175, 16.596], [12.652, 21.852, 16.55], [11.155, 23.815, 16.544], [9.542, 25.636, 16.542], [6.513, 15.416, 18.425], [8.542, 17.005, 18.425], [6.956, 18.839, 18.425], [5.371, 20.673, 18.425], [3.785, 22.507, 18.425], [2.2, 24.34, 18.425], [12.156, 16.76, 18.425], [10.571, 18.594, 18.425], [8.985, 20.428, 18.425], [7.399, 22.262, 18.425], [5.814, 24.096, 18.425], [10.128, 15.171, 18.425], [14.185, 18.35, 18.425], [12.599, 20.184, 18.425], [11.014, 22.018, 18.425], [9.428, 23.852, 18.425], [7.842, 25.685, 18.425], [4.928, 17.25, 18.425], [3.342, 19.083, 18.425], [13.042, 23.607, 18.425], [11.457, 25.441, 18.425], [15.77, 16.516, 18.425], [6.292, 13.704, 20.205], [8.32, 15.293, 20.205], [6.735, 17.127, 20.205], [5.149, 18.961, 20.205], [3.564, 20.795, 20.205], [1.978, 22.629, 20.205], [11.935, 15.049, 20.205], [10.349, 16.883, 20.205], [8.764, 18.716, 20.205], [7.178, 20.55, 20.205], [5.592, 22.384, 20.205], [4.007, 24.218, 20.205], [13.963, 16.638, 20.205], [12.378, 18.472, 20.205], [10.792, 20.306, 20.205], [9.206, 22.14, 20.205], [7.621, 23.974, 20.205], [15.992, 18.228, 20.205], [14.406, 20.061, 20.205], [12.821, 21.895, 20.205], [11.235, 23.729, 20.205], [9.65, 25.563, 20.205]]}, "notes_on_the_results": {"warnings": ["Relaxed from where they part, the two sides would give 2.63 J/m². The work to part is less, since a side lies lower when it's relaxed as it was first made."]}, "run_times": ["search of a film's placings with PET-MAD (208 atoms): 537 s on 16 vCPUs (AMD EPYC).", "r²SCAN+rVV10 relaxation of a slab, 6 runs (88 to 208 atoms): 111 to 2,238 s each on 16 vCPUs (AMD EPYC, Intel Xeon)."]}